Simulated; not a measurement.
{"formula": "AlVTe2O8", "space_group": "P2_1/c", "property": "relaxed structure and ground state", "method": {"name": "rev-vdW-DF2", "program": "VASP 6.6.1", "in_general": "The crystal is relaxed with density functional theory in VASP, a plane-wave PAW code, using rev-vdW-DF2, a nonlocal van der Waals functional, with spin. DFT starts from a learned potential's guess (PET-MAD or PET-OMat) where that lies near the starting structure, and from the starting structure too where the guess goes far. A few collinear magnetic orders are tried wherever a moment survives, and the relaxation keeps the starting symmetry unless such an order lowers it. All this is at 0 K, for perfectly ordered crystals, without zero-point energy, spin–orbit coupling or a Hubbard U. VASP gives the energies, forces and stresses, and our own optimiser moves the atoms and the cell, with the stress corrected for the finite cutoff."}, "structure": {"cell": {"a": 7.891, "b": 4.836, "c": 17.625, "beta": 113.18}, "sites": [["Al", "4e", 0.0112, 0.244, 0.1758], ["V", "4e", 0.2786, 0.2264, 0.4287], ["Te", "4e", 0.2057, 0.6712, 0.068], ["Te", "4e", 0.3364, 0.743, 0.7805], ["O", "4e", 0.0333, 0.086, 0.579], ["O", "4e", 0.1006, 0.0472, 0.9028], ["O", "4e", 0.1, 0.5598, 0.2512], ["O", "4e", 0.2216, 0.5675, 0.862], ["O", "4e", 0.2332, 0.0655, 0.2116], ["O", "4e", 0.3377, 0.109, 0.5334], ["O", "4e", 0.3782, 0.5988, 0.1803], ["O", "4e", 0.4526, 0.1214, 0.9179]], "relaxed_in": "rev-vdW-DF2", "starting_structure": "a measured one from the Crystallography Open Database", "before_relaxation": {"space_group": "P2_1/c", "cell": {"a": 7.935, "b": 4.841, "c": 17.697, "beta": 112.86}, "sites": [["Al", "4e", 0.0121, 0.2488, 0.1756], ["V", "4e", 0.2713, 0.2241, 0.4285], ["Te", "4e", 0.2065, 0.6642, 0.0697], ["Te", "4e", 0.3295, 0.7344, 0.7791], ["O", "4e", 0.0339, 0.0806, 0.5798], ["O", "4e", 0.0967, 0.0465, 0.9007], ["O", "4e", 0.0995, 0.5707, 0.2507], ["O", "4e", 0.2224, 0.5689, 0.8616], ["O", "4e", 0.2324, 0.0759, 0.2144], ["O", "4e", 0.3317, 0.1088, 0.534], ["O", "4e", 0.3723, 0.6117, 0.1797], ["O", "4e", 0.4444, 0.1263, 0.9202]]}}, "values": {"volume_Å3_per_atom": 12.88, "density_g_per_cm3": 4.95, "formation_energy_eV_per_atom": -1.953, "band_gap_eV": 2.56, "least_direct_gap_eV": 2.57, "magnetic_order": "none"}, "measured": ["Measured at 298 K: a = 7.935 Å, b = 4.841 Å, c = 17.697 Å and β = 112.86° (Bae et al., Inorganic Chemistry, 2016; COD 4344686). The relaxed volume is 1.3% smaller. In the measured cell, the relaxed fractional coordinates put every atom within 0.10 Å of its measured place."], "notes_on_the_results": {"notes": ["Relaxed AlVTe₂O₈: space group P2_1/c, 48 atoms in the primitive cell, 12.88 Å³ per atom, 4.95 g/cm³", "Neighbours: Al has 6 O at 1.83 to 2.03 Å [AlO₆ octahedron, uneven bonds, angles 80 to 100°]. V has 4 O at 1.63 to 1.81 Å [VO₄ tetrahedron, uneven bonds]. Te1 has 3 O (1 at 1.91, 1 at 1.94 and 1 at 1.95 Å) [TeO₃ trigonal pyramid]. Te2 has 4 O at 1.89 to 2.15 Å. O1 and O5 have 1 Te at 1.89 to 1.91 Å and 1 Al at 1.83 to 1.96 Å (Te–O–Al 132 to 135°). O2 has 1 V at 1.70 Å and 1 Al at 1.93 Å (V–O–Al 140°). O3 has 2 Al at 1.96 and 2.03 Å and 1 Te at 1.97 Å. O4 has 1 V at 1.79 Å, 1 Al at 1.92 Å (V–O–Al 124°) and 1 Te at 2.15 Å. O6 has 1 V at 1.81 Å and 1 Te at 1.95 Å (V–O–Te 126°). O7 has 2 Te at 1.94 and 2.07 Å (121° apart). O8 has 1 V at 1.63 Å. The shortest Al–V distance is 3.28 Å and Al–Al 3.62 Å.", "The strongest bonds, judged by their lengths, form layers, and the shortest contact between those is Te–O at 2.66 Å.", "Formation energy: −1.953 eV per atom, from fcc Al (space group Fm-3m), bcc V (space group Im-3m), trigonal Te (space group P3_121) and O₂ molecules.", "Magnetism: no moments survive from a start with parallel spins.", "Band gap (rev-vdW-DF2): 2.56 eV, indirect, from a point near k = (0.34, 0, −0.46) to the zone-boundary point k = (0.5, 0, 0). At their nearest, the two edges' k-points lie 0.20 Å⁻¹ apart. The least direct gap is 2.57 eV, at a point near k = (0.43, 0, −0.6). Here k is in the reciprocal axes of the conventional cell."]}, "run_times": {"this_calculation": ["The learned potential PET-OMat, first guess at the structure, which DFT may not use (48 atoms): 19 s on 4 vCPUs (AMD EPYC).", "VASP, rev-vdW-DF2 single point (48 atoms, 8 k-points, spin-polarised, light settings): 4.2 min on 32 vCPUs (AMD EPYC).", "The learned potential PET-OMat, finite-difference Hessian to precondition DFT's relaxation, 2 runs (48 atoms): 14 to 16 s each on 4 vCPUs (Intel Xeon).", "VASP, rev-vdW-DF2 relaxation, 2 runs (48 atoms): 18 min (8 k-points, 7 steps) and 23 min (36 k-points, 3 steps) on 32 vCPUs (Intel Xeon).", "VASP, rev-vdW-DF2 single point with band energies (48 atoms, 18 k-points, bands at 114 k-points): 30 min on 32 vCPUs (AMD EPYC).", "Together these used 40 vCPU-hours."]}}